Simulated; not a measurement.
{"formula": "V3Au", "space_group": "Pm-3n", "property": "barrier to an atom's migration", "of": {"atom": "V", "mechanism": "vacancy", "path": "the easiest that leads in all three directions"}, "method": {"name": "r²SCAN in a supercell, on paths from nudged elastic bands in the learned potential PET-OMat", "program": "The DFT code, with UPET 0.3.1 and ASE 3.30 for the paths", "known_error": ""}, "notes": ["The barrier is the least energy, above the lowest form of one isolated vacancy, at which the hops that were found join into one network in three directions. The energy to make the vacancy, its binding to other defects, and zero-point motion are left out.", "The supercell has 64 atoms and repeats every 9.8 Å, with the crystal's lattice held. The vacancy is neutral, since the crystal is a metal.", "The potential's own figures and the size corrections come from structures that the learned potential PET-OMat relaxed and DFT didn't. The potential was trained on PBE.", "Only hops between V's own sites were tried, though in an alloy a path through another element's may be lower.", "Each energy has its own size correction, for the strain between the defect and its periodic copies, which the potential finds in a cell of 256 atoms.", "Within one search, any second potential only recalculates the energies, with no atom moved, and its figures aren't given here.", "The search follows a limited number of forms and hops, and can miss a lower path.", "Fixed settings of the search for hops, unless a run says otherwise: BFGS relaxes the defect's forms to 0.015 eV/Å or for 150 steps, whichever comes first. Each hop is first relaxed halfway along, in up to 5 of the roomiest ways past the atoms in between. Only hops that may bear on a barrier, and a few more, get a band, by one of those ways. Another way gets one only if its middle lies below that band's top, so a lower way can be missed. A band starts with 5 to 9 images between its ends, and has springs of 1 eV/Å² and the improved tangent. FIRE moves it to 0.3 eV/Å or for 25 steps, and then, with its top image climbing and looser limits for the others, to 0.04 eV/Å or for 80 steps. A band that passes a resting place is split there. A top image that hasn't settled is then moved on its own, by BFGS. A hop is given up if its ends relax to other places, if over 0.12 eV/Å is left on its top image, or if an atom jumps over 2.2 Å between images. In a larger cell BFGS relaxes each form and saddle to 0.01 eV/Å or for 110 steps, with a saddle kept from moving along its unstable mode, or along its band if none is found. It counts as lost there if its fastest atom's distance to one of its 4 nearest neighbours changes by over 0.3 Å. Any band still running 120 minutes into the search is stopped, and so is any relaxation at 180 minutes.", "Fixed settings of the denser bands in PET-OMat: up to 12 hops that still have no saddle, and may decide the easiest path or the barrier that was asked for, get such bands from two starts, and keep the lower. Those have 7 to 35 images between their ends, whatever number the run has set, and springs of 5 eV/Å². FIRE moves them whole for up to 250 steps, and only then do their top images climb, by BFGS. They are given up 220 minutes into the search, and in this potential the search's other two limits on time are 180 minutes longer than usual.", "Fixed settings of DFT's correction of a hop: it takes up to 10 quasi-Newton steps, which start from the potential's force constants and move no atom over 0.2 Å. They end once the next is predicted to change the energy by under 0.02 eV, or 0.06 after the last that is allowed, and that change is added. A saddle whose first forces reach 0.15 eV/Å (rms) is also tested by a step off it, if any step is left.", "The values leave out spin–orbit coupling.", "The remaining notes are on the crystal's structure and ground state.", "r²SCAN can give a metal moments that are too large, or that the real one lacks, and can choose the wrong order."], "caution": "The crystal's structure or ground state is in some doubt; see the notes after the results.", "values": {"barrier_in_all_three_directions_eV": 2.01, "hops_calculated_in_DFT": [{"between": "two V sites", "length_Å": 2.99, "direction": "along ⟨211⟩", "saddle_above_the_lowest_form_eV": 2.01}], "neighbours_of_the_moving_atom": {"at_the_limiting_saddle": "3 V at 2.44 to 2.66 Å and 2 Au at 2.52 Å", "nearest_other_atom_there": "Au at 3.15 Å", "nearest_V_there_had_they_not_moved": "2.25 to 2.63 Å", "nearest_V_when_it_is_on_its_lattice_site": "2 at 2.44 Å"}, "size_correction_in_the_barrier_eV": 0.11, "by_the_learned_potential_alone": {"barrier_in_all_three_directions_eV": null, "energies_along_the_limiting_hop_without_size_correction_eV": [0.0, 0.45, 1.49, 1.88, 1.44, 0.4, 0.0], "limiting_hop_bows_by_Å": 0.0}}, "structure": {"cell": {"a": 4.884}, "sites": [["V", "6c", 0.25, 0, 0.5], ["Au", "2a", 0, 0, 0]], "relaxed_in": "r²SCAN", "starting_structure": "a calculated one from the Materials Project"}, "ground_state": {"method": "r²SCAN", "program": "dft", "energy_above_hull_meV_per_atom": 0, "magnetic_order": "antiferromagnetic"}, "notes_on_the_results": {"notes": ["The supercell's net moment is 2.1 μB with the vacancy at rest, and 0.5 at the saddle, where the moving V has 1.6. Each was started from one pattern of spins, and other states of the spins or orbitals, which weren't searched, could shift the barrier. Hops that differ only in the spins of their two sites count as one, so another of them may be lower.", "On the potential's vacancy and saddle, r²SCAN found forces of 0.14 eV/Å (rms). Relaxing them in r²SCAN moved atoms by up to 0.12 Å. That took 1 step for the vacancy and 2 steps for the saddle.", "Of 2 candidate hops, the potential has a finished band for each. With no correction for the cell's size, it has the limiting hop's top at 1.88 eV. The lowest hop that this calculation left to the potential is one of 2.44 Å along ⟨100⟩, with its top at 0.99 eV.", "The easiest path, which crosses the crystal along ⟨100⟩, or along a like direction in a separate row, takes 0.99 eV without a size correction, by a calculation that rests partly on structures which only the potential relaxed.", "The potential's own barrier has no value, since the top of a hop that may decide the barrier changes from 0.99 to 0.75 eV between supercells of 64 and 256 atoms. Taken as they stand, its energies give 1.99 eV. PET-OMat takes no spins as input, and learned mostly from parallel ones.", "The remaining notes are on the crystal's structure and ground state.", "In its magnetic order, a distortion strains the crystal by up to 0.6%, which is averaged out in the structure that is given."]}, "run_times": {"this_property": ["The learned potential PET-OMat, relaxations and nudged elastic bands for a vacancy's hops, then single points of the smaller cell in MACE-MPA-0 (63 atoms, at least 2 paths, minima and saddles relaxed again with 255 atoms): 76 s on 16 vCPUs (AMD EPYC).", "The learned potential PET-OMat, finite-difference Hessian to precondition DFT's steps, 2 runs (63 atoms): 39 to 40 s each on 4 vCPUs (AMD EPYC).", "r²SCAN single point, 5 runs (63 atoms, 54 k-points, spin-polarised): 2.0 to 4.5 min each on 16 vCPUs (AMD EPYC), summing to 18 min.", "Together these used 5.2 vCPU-hours."]}}